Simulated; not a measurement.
{"formula": "K4Y3MnTe8", "space_group": "R-3m", "property": "electric field gradients and quadrupole couplings", "method": {"name": "r²SCAN+rVV10", "program": "dft", "known_error": "In our tests on 74 crystals, none a known magnet or with a U, 83 quadrupole couplings lay typically 10% from the measured ones, but small ones can be far off, and in four salts with nearly degenerate d orbitals Fe's Mössbauer splittings were mostly 1.6 to 3 times too large."}, "notes": ["The gradients are for atoms at rest. Vzz is the tensor's principal value of largest size. A coupling is the size of eQVzz/h, for the isotope's tabulated quadrupole moment Q (Stone, IAEA, INDC(NDS)-0833, 2021). A site's number counts its element's sites in the structure's order.", "Spin–orbit coupling is left out, which can move the gradients at and beside Te. In our tests it moved some heavy elements' by next to nothing, and Bi's in Bi₂Se₃ by over half.", "The gradients are those of the magnetic state, whose order, uneven filling of the orbitals or slight distortion can give a site a gradient or an asymmetry that the structure's symmetry forbids. Where it makes a site's atoms differ, the largest is given. An NQR line leaves out the hyperfine field of that order, which would split it.", "The remaining notes are on the crystal's structure and ground state.", "r²SCAN+rVV10 can give a metal moments that are too large, or that the real one lacks, and can choose the wrong order."], "caution": "Some of these results are doubtful; see the notes after them.", "values": {"sites": {"K1": {"Vzz_1e21_V_per_m2": -1.09, "asymmetry": 0.0, "isotope": "39K", "quadrupole_coupling_size_MHz": 1.59, "highest_NQR_line_MHz": 0.797}, "K2": {"Vzz_1e21_V_per_m2": -1.11, "asymmetry": 0.35, "isotope": "39K", "quadrupole_coupling_size_MHz": 1.62, "highest_NQR_line_MHz": 0.827}, "Y": {"Vzz_1e21_V_per_m2": 1.05, "asymmetry": 0.97}, "Mn": {"Vzz_1e21_V_per_m2": -0.12, "asymmetry": 0.0, "Vzz_axis": "along c", "isotope": "55Mn", "quadrupole_coupling_size_MHz": 0.97, "highest_NQR_line_MHz": 0.291}, "Te1": {"Vzz_1e21_V_per_m2": 0.33, "asymmetry": 0.0}, "Te2": {"Vzz_1e21_V_per_m2": 21.9, "asymmetry": 0.03}}}, "structure": {"cell": {"a": 8.802, "c": 24.321}, "sites": [["K", "3a", 0, 0, 0], ["K", "9e", 0.5, 0, 0], ["Y", "9d", 0.5, 0, 0.5], ["Mn", "3b", 0, 0, 0.5], ["Te", "6c", 0, 0, 0.2381], ["Te", "18h", 0.1594, 0.8406, 0.568]], "relaxed_in": "r²SCAN+rVV10", "starting_structure": "a calculated one from the Alexandria database"}, "ground_state": {"method": "r²SCAN+rVV10", "program": "dft", "energy_above_hull_meV_per_atom": 53, "magnetic_order": "ferromagnetic", "kind_of_order_is_decided_in_this_method": false}, "notes_on_the_results": {"notes": ["By Löwdin's projections, Mn's d orbitals hold 5.34 electrons, and dxy + dx²−y² − (dxz + dyz)/2 − dz² is +0.01, with z along the axis of Vzz. These counts move charge from anions to cations, so they compare only between sites with like neighbours, and to about 0.03 electron. A positive imbalance makes Vzz more positive, but uneven p orbitals, which aren't counted, often outweigh it.", "At K1, K2, Y, Te1 and Te2, a coarser mesh of k-points may change the gradient by up to a quarter, or by 0.04 × 10²¹ V/m² where it is small.", "Where the asymmetry is near 1, Vzz's sign and axis say little.", "The remaining notes are on the crystal's structure and ground state.", "The magnetic order is undecided, since the lowest states are too close to rank with confidence.", "The Mn ions lie on a symmetry axis and, by a rough count from the net moment, may have their d level partly filled. Uniform strains that split it led to no clearly lower state, but no run started from a Jahn–Teller distortion that alternates from ion to ion. So r²SCAN+rVV10 could have missed a gap that needs such a distortion, or an order of the orbitals or charges.", "The ground state's Fermi level lies about 0.2 eV below a gap of about 1.3 eV, with 1 hole between them for every 16 atoms.", "Spin–orbit coupling takes the ground state's density of states at the Fermi level from 0.23 to 0.30 per eV per atom."]}, "run_times": {"this_property": ["r²SCAN+rVV10 single point with electric field gradients, 2 runs (16 atoms, spin-polarised): 64 s (196 k-points) and 83 s (432 k-points) on 16 vCPUs (Intel Xeon).", "r²SCAN+rVV10 single point (16 atoms, 8×8×8 k-mesh, spin-polarised): 6.7 min on 16 vCPUs (Intel Xeon).", "Together these used 2.4 vCPU-hours."]}}